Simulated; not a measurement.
{"formula": "FeTe2O5Br", "space_group": "P2_1/c", "property": "sound speeds, the Debye temperature, and rough estimates of the thermal conductivity", "method": {"name": "Christoffel's equation for sound, starting from the crystal as relaxed in PBEsol", "program": "dft", "run_in": "PBEsol", "by_quantity": ["Debye temperature, longitudinal speed of sound, transverse speed of sound: PBEsol, from the elastic constants"], "in_general": "The elastic constants, from strained cells in the ground state's own method, give the speeds and the Debye temperature. Cahill's model gives the conductivity of a glass, and Slack's formula a rough one for the crystal, with no scattering calculated and the anharmonicity guessed from Poisson's ratio. In our test on 51 measured crystals, with r²SCAN's elastic constants, Slack's was typically off by a factor of 2.6, either way. The ground state's own program gives the stresses. Our own scripts fit the elastic constants to them, and apply the published formulas."}, "caution": "Some of these results are doubtful; see the notes after them.", "structure": {"cell": {"a": 13.265, "b": 6.588, "c": 14.166, "beta": 107.82}, "sites": [["Fe", "4e", 0.0644, 0.2078, 0.1449], ["Fe", "4e", 0.1172, 0.0028, 0.4737], ["Te", "4e", 0.1122, 0.6884, 0.2151], ["Te", "4e", 0.1981, 0.52, 0.5222], ["Te", "4e", 0.2859, 0.2121, 0.3615], ["Te", "4e", 0.3598, 0.0367, 0.6428], ["Br", "4e", 0.3869, 0.6432, 0.7775], ["Br", "4e", 0.4328, 0.7152, 0.0414], ["O", "4e", 0.0136, 0.2419, 0.2541], ["O", "4e", 0.0368, 0.5106, 0.1046], ["O", "4e", 0.0884, 0.7047, 0.4471], ["O", "4e", 0.101, 0.5732, 0.6361], ["O", "4e", 0.1113, 0.2174, 0.0187], ["O", "4e", 0.1884, 0.0152, 0.3766], ["O", "4e", 0.2175, 0.2229, 0.7238], ["O", "4e", 0.2126, 0.0474, 0.8908], ["O", "4e", 0.2258, 0.5961, 0.0927], ["O", "4e", 0.3327, 0.2393, 0.5453]], "relaxed_in": "PBEsol", "starting_structure": "a measured one from the Crystallography Open Database"}, "values": {"longitudinal_sound_speed_of_a_polycrystal_in_km/s": 3.24, "shear_sound_speed_of_a_polycrystal_in_km/s": 1.8, "Debye_mean_of_the_sound_speeds_in_km/s": 1.93, "highest_sound_speed_in_any_direction_in_km/s": 4.36, "lowest_sound_speed_in_any_direction_in_km/s": 1.2, "acoustic_impedance_of_a_polycrystal_in_MRayl": 17.2, "Debye_temperature_from_the_elastic_constants_in_K": 226, "least_lattice_thermal_conductivity_at_300_K_by_Cahill's_model_in_W/(m_K)": 0.57, "lattice_thermal_conductivity_at_300_K_by_Slack's_formula_in_W/(m_K)": 0.3}, "notes_on_the_results": {"notes": ["Sound, from the elastic constants by the DFT code's PBEsol: in a polycrystal 3.24 km/s lengthwise and 1.80 in shear, from a bulk modulus of 33.0 GPa, a shear modulus of 17.2 GPa and a density of 5.31 g/cm³. Its acoustic impedance is 17.2 MRayl.", "The three waves' speeds in km/s are 3.27, 1.45 and 1.38 along a; 4.36, 2.30 and 1.38 along b; 3.09, 2.29 and 1.20 along c. Over all directions they range from 1.20 to 4.36.", "Debye temperature: 226 K, from a mean speed of 1.93 km/s, which is over the single crystal's directions and weights the slowest waves most.", "Cahill's model gives 0.57 W/(m K) at 300 K for the conductivity that its lattice would have as a glass, which is roughly the least that it could have.", "Slack's formula gives 0.34 W/(m K) at 300 K, for 72 atoms in the primitive cell and a Grüneisen parameter of 1.65, which is only guessed from Poisson's ratio, 0.28. No scattering of phonons was calculated. That is under the value for a glass, so one of the two estimates has failed here."]}, "run_times": {"this_calculation": ["PBEsol relaxation in a fixed cell for the elastic constants, 5 runs (144 atoms, 24 k-points, spin-polarised): from 6.5 min (1 step) to 74 min (9 steps) on 16 vCPUs, summing to 3.8 h.", "PBEsol relaxation in a fixed cell for the elastic constants, 4 runs (144 atoms, 24 k-points, spin-polarised): from 22 min (8 steps) to 25 min (9 steps) on 32 vCPUs, summing to 92 min.", "PBEsol single point for the elastic constants (144 atoms, 24 k-points, spin-polarised): 4.3 min on 16 vCPUs (AMD EPYC).", "Together these used 112 vCPU-hours."]}}